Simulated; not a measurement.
{"formula": "Pd2B", "space_group": "Pnnm", "property": "orbital make-up of the electronic states", "method": {"name": "r²SCAN, with Löwdin's projections of the states", "program": "our DFT code", "known_error": "In our tests on 61 crystals, our DFT code and VASP agreed within 0.05 eV on a centre and 1 point on a share nine times in ten, but another choice of orbitals often changes a share by 10 to 60% of itself, and typically moves a centre by 0.1 eV, or by 0.3 for an early metal's d and 0.7 for a metal's p."}, "notes": ["Our DFT code projects the states on free atoms' orbitals, made orthogonal by Löwdin's method, and our own script averages over energy, so counts and shares are approximate.", "A shell's centre is the mean energy of the middle 80% of its filled states, over all its element's atoms, and its marks are the means around their 10% and 90% points. Its count includes its share of the bonds, so a formally empty shell has one too.", "Energies are from the Fermi level, and states are counted down to −12 eV, or −17 for B 2p. A shell may have gaps between its marks, so its centre is a mean and needn't be a level. Weight in a distant band can pull a mark far out, and the centre too.", "Densities of states are of both spins, and are converged to about 5%, except beside narrow peaks and in dips. Those at the Fermi level are averaged over about 0.1 eV, so beside a steep edge they take in its tail.", "The rest of the states lies in shells that aren't named, such as most elements' outer s, or in no orbital, as between the atoms. Most metals' empty p shells aren't projected on, so their neighbours' counts and shares take in part of that weight."], "values": {"filled_shells": {"Pd 4d": {"electrons_per_atom": 9.1, "centre_eV": -3.65, "lower_mark_eV": -6.2, "upper_mark_eV": -1.8}, "B 2p": {"electrons_per_atom": 2.3, "centre_eV": -4.78, "lower_mark_eV": -6.6, "upper_mark_eV": -1.1}}, "states_at_the_fermi_level_per_eV_per_atom": 0.26, "mean_states_per_eV_per_atom_in_ranges_from_the_fermi_level": {"−1.5 to 0 eV": 0.31, "−0.3 to 0 eV": 0.27, "0 to 0.3 eV": 0.26, "0 to 1.5 eV": 0.2}, "shares_at_the_fermi_level_percent": {"Pd 4d": 45, "B 2p": 30, "the rest": 25}, "states_at_the_fermi_level_per_eV_per_atom_of_its_element": {"Pd 4d": 0.17, "B 2p": 0.23}}, "structure": {"cell": {"a": 4.685, "b": 5.16, "c": 3.148}, "sites": [["Pd", "4g", 0.2544, 0.344, 0], ["B", "2a", 0, 0, 0]], "relaxed_in": "r²SCAN", "starting_structure": "a measured one from the Crystallography Open Database"}, "ground_state": {"method": "r²SCAN", "program": "our DFT code", "energy_above_hull_meV_per_atom": 0, "magnetic_order": "none"}, "notes_on_the_results": {"notes": ["Within 1.5 eV of the Fermi level the density of states, per eV and atom and averaged over about 0.1 eV, is highest (0.45) at the lower end of that range. Within 1.5 eV of the Fermi level it is lowest (0.092) at the upper end of that range."]}, "run_times": {"this_property": ["Our DFT code, r²SCAN single point with density of states (6 atoms, 616 k-points, 3,822-point k-mesh for the density of states): 12 s on 16 vCPUs (AMD EPYC)."]}}